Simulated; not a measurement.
{"formula": "Sc6Pt5Zn", "space_group": "Immm", "property": "optical response and colour of a metal", "method": {"name": "r²SCAN", "program": "dft", "known_error": "In our tests on 21 metals, its reflectance near 633 nm missed the measured one by 4 percentage points in the median, but by 19 to 28 in copper, TiN and AuAl₂, and in an earlier test by 38 in VN."}, "notes": ["The spectrum is that of independent particles, without local fields or spin–orbit coupling. The free electrons' damping isn't calculated, but taken as 0.1 eV. The transitions between bands are smeared by 0.1 eV, and their lifetimes, which would smooth peaks and dips, are left out.", "A reflectance is a flat surface's at normal incidence, and the colour is that of its mirror reflection in daylight. They and ε are means over polarisations. The film is free-standing and has that mean ε, and the sunlight is AM1.5G. The sphere is far smaller than the wavelength, and a value for a range is a mean over photon energy. The dip is the lowest clear local minimum from 390 to 750 nm, and its place is only rough.", "The lowest plasmon is taken as the first energy at which ε₁ rises through zero with an ε₂ under 2, or under 5 if that zero is sharp. The strongest peak of energy loss can lie far higher. Over 8 eV ε₁ often grazes zero, so the plasmon can be many eV wide, and another zero could have counted. Its energy hasn't been tested against measurement."], "values": {"unscreened_plasma_energy_of_free_electrons_eV": 4.57, "least_unscreened_plasma_energy_over_polarisations_eV": 3.7, "polarisation_of_plasmon_and_onset": "along b", "lowest_plasmon_eV": 12.43, "interband_onset_eV": null, "reflectance_percent": {"450 nm": 25, "550 nm": 43, "633 nm": 60, "650 nm": 62}, "permittivity_at_633_nm": {"ε1": -6.1, "ε2": 7.1}, "dip_in_reflectance": {"wavelength_nm": 420, "reflectance_percent": 23}, "interband_ε2": {"0.5 eV": 121, "0.75 eV": 47, "1 eV": 22, "1.25 eV": 14, "1.5 eV": 9.2, "2 eV": 6.6, "3 eV": 4.6, "5 eV": 16}, "plasmonic_quality_−ε1/ε2_at_633_nm": 0.85, "colour_CIELAB": {"L*": 73, "a*": 7, "b*": 25, "C*": 26}, "sunlight_absorbed_by_an_opaque_piece_percent": 37, "daylight_through_a_10_nm_film_percent": 54, "width_of_hyperbolic_range_eV": 0.0, "absorption_of_a_small_sphere_in_water_um2_per_um3": {"400 to 700 nm": 30, "700 to 1350 nm": 5.5}, "mean_interband_ε2_from_800_to_2500_nm": 34}, "structure": {"cell": {"a": 4.627, "b": 6.591, "c": 14.019}, "sites": [["Sc", "4g", 0, 0.2432, 0], ["Sc", "8l", 0, 0.2535, 0.3323], ["Pt", "2b", 0, 0.5, 0.5], ["Pt", "4i", 0, 0, 0.1753], ["Pt", "4j", 0.5, 0, 0.3445], ["Zn", "2c", 0.5, 0.5, 0]], "relaxed_in": "r²SCAN", "starting_structure": "a calculated one from the Alexandria database"}, "ground_state": {"method": "r²SCAN", "program": "dft", "energy_above_hull_meV_per_atom": 6, "magnetic_order": "none"}, "notes_on_the_results": {"notes": ["The free electrons' plasma energy is 4.57 eV (4.9 along a, 5.0 along b and 3.7 along c). The plasmon is given for light polarised along b, where the crystal conducts best. That polarisation's ε₁ first rises through zero at 2.52 eV, but with an ε₂ of 5.2 that is too damped to count as a plasmon. The lowest zero that is sharp, or has little loss, is the plasmon at 12.43 eV.", "Up to 8 eV, the mean ε₂ of the transitions between bands has a local peak of 17 at 4.8 eV. For light polarised along b, the ε₂ of the transitions between bands is already over 1 at 0.3 eV, the lowest energy that is looked at, so no onset is given. A clear window, in which it stays under 1 just above the plasmon, is looked for only where the plasmon lies under 5 eV.", "At 633 nm, depending on the polarisation, it reflects 57% along a, 63% along b and 61% along c, a contrast of 6 points.", "Between 0.5 and 5 eV, a small sphere of it in water absorbs with its most prominent peak at 2.23 eV, where its cross-section for each volume is 39 μm² per μm³ and ε is −3.3 + 5.8i for the polarisation that absorbs most. The sphere's plasmon needs ε₁ near −3.5 and a small ε₂."]}, "run_times": {"this_property": ["r²SCAN single point with independent-particle optics (12 atoms, 320 k-points, 160-point k-mesh for the optics, 204 bands, k·p interpolation between the k-points): 2.5 min on 4 vCPUs (AMD EPYC)."]}}